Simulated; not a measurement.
{"material": "YGa₆ on GaP(001)", "family": "metallic compounds on III–V and II–VI semiconductors", "design": {"semiconductor": "GaP", "face": "(001)", "contact": "YGa6"}, "name": "YGa₆ on GaP(001)", "semiconductor": "GaP", "semiconductor_face": "(001)", "contact": "YGa6", "contact_structure": "relaxed from COD 1523759", "contact_space_group": "P4/nbm", "spin": "none, so any magnetic order is left out", "terminating_element": null, "segregated_element": null, "method": "Periodic cells of alternating semiconductor and contact, each with two interfaces and its own orientation of the contact, which takes the strain. The learned potential PET-MAD chose each cell's endings and arrangement. Our DFT code then relaxed all but the semiconductor's middle in r²SCAN (PAW, 480 eV). A barrier joins r²SCAN's Fermi level to the bulk's HSE06 band edges through the electrostatic potential in that middle, with spin–orbit coupling in the valence edge. It and the interface energy are means of the cell's two interfaces. The interface energy is against the bulk semiconductor and the strained contact, whose strain energy is the learned potential's, at the chemical potentials given, which are in the middle of any range that is left free, and against the pure element for any added atoms. That with no reservoir has each cell at the potentials that favour it least, of those that the two crystals allow. A relaxation has settled once its forces are under 0.12 eV/Å and the next step promises under 0.03 eV, or once they are under 0.35 eV/Å and two steps have gained under 0.03 eV.", "check_against_measurements": {"summary": "This method failed its comparison with measurements on such contacts. Against 47 published barriers of cleanly laid contacts on III–V crystals, nearly all pure metals and two on an antimony-covered face, it was 0.30 eV off (root mean square), and 0.19 eV too low on average. The difference between two contacts on one crystal was 0.22 eV off, which is worse than the 0.17 eV of predicting none, though the difference between two semiconductors under one metal did beat that. These compounds, the ordered alloys and interface energies are unchecked. So these values are this method's, and aren't known to be a real contact's.", "properties": {}}, "notes": ["every interface is clean and at 0 K; the search lets the outer 3 to 4 Å of each crystal mix, which for a reactive metal can take up most or all of the contact, as that may be only 11 Å thick", "the search is short and can miss the lowest arrangement, and the barriers have no image lowering or band bending", "the k-mesh is shifted to leave out the zone's centre, so states at a band's very edge aren't sampled; a negative barrier means that the Fermi level lies in the band, and its size is rough", "VASP supplied the band edges' small steps from the k-mesh to the true extrema, and the spin–orbit shift"], "electron_barrier_eV": 0.81, "hole_barrier_eV": 1.42, "hse06_band_gap_eV": 2.23, "interface_energy_J_per_m2": 0.35, "interface_energy_with_no_reservoir_J_per_m2": 1.16, "values_are": "means over the cells", "cells_without_a_result": 0, "barrier_standard_error_eV": 0.11, "barrier_standard_error_is": "from these cells' scatter", "chemical_potentials_against_the_elements_eV": {"Ga": -0.2, "P": -0.85, "Y": -1.23}, "cells": [{"contact_face": "(001)", "contact_strains_percent": [2.7, 2.7], "area_angstrom2": 74.3, "formula": "Ga87P43Y15", "electron_barrier_eV": 0.7, "hole_barrier_eV": 1.53, "interface_energy_J_per_m2": 0.39, "k_mesh": [4, 4, 1], "largest_force_eV_per_angstrom": 0.063, "relaxation_settled": true, "thickest_mixed_layer_angstrom": 0.0, "contact_atoms": 62, "contact_atoms_over_3.6_angstrom_from_the_semiconductors": 46, "structure_from_the_learned_potential": {"lattice_angstrom": [[3.854, 7.707, 0.0], [-7.707, 3.854, 0.0], [1.872, 0.777, 39.322]], "species": ["Ga", "Ga", "Ga", "Ga", "Ga", "Ga", "Ga", "Ga", "Ga", "Y", "Ga", "Y", "Ga", "Y", "Y", "Y", "P", "P", "P", "P", "P", "Ga", "Ga", "Ga", "Ga", "Ga", "P", "P", "P", "P", "P", "Ga", "Ga", "Ga", "Ga", "Ga", "P", "P", "P", "P", "P", "Ga", "Ga", "Ga", "Ga", "Ga", "P", "P", "P", "P", "P", "Ga", "Ga", "Ga", "Ga", "Ga", "P", "P", "P", "P", "P", "Ga", "Ga", "Ga", "Ga", "Ga", "P", "P", "P", "P", "P", "Ga", "Ga", "Ga", "Ga", "Ga", "P", "P", "P", "P", "P", "Ga", "Ga", "Ga", "Ga", "Ga", "P", "P", "P", "P", "P", "Ga", "Ga", "Ga", "Ga", "Ga", "Ga", "Ga", "P", "P", "P", "Y", "Y", "Y", "Y", "Y", "Ga", "Ga", "Ga", "Ga", "Y", "Ga", "Ga", "Ga", "Ga", "Ga", "Ga", "Ga", "Ga", "Ga", "Ga", "Ga", "Ga", "Ga", "Ga", "Ga", "Ga", "Ga", "Ga", "Y", "Y", "Y", "Y", "Ga", "Ga", "Ga", "Ga", "Ga", "Ga", "Ga", "Ga", "Ga", "Ga", "Ga", "Ga"], "cartesian_positions_angstrom": [[-2.929, 3.87, -15.478], [-0.036, 7.004, -13.837], [-1.345, 9.278, -14.049], [-3.801, 8.52, -13.779], [2.605, 6.86, -14.138], [1.056, 4.555, -13.927], [-4.648, 6.25, -13.866], [-2.042, 5.607, -13.852], [1.232, 9.276, -13.895], [0.212, 1.789, -13.58], [-2.948, 10.744, -12.38], [-3.83, 3.824, -12.322], [-0.808, 4.148, -11.853], [-1.95, 7.634, -11.443], [-5.546, 7.662, -11.254], [1.841, 7.765, -11.305], [-0.033, 1.999, -10.492], [0.041, 5.807, -10.275], [-3.798, 5.744, -10.268], [-3.861, 9.653, -10.271], [-0.054, 9.596, -10.314], [-5.795, 5.684, -8.923], [-1.946, 2.04, -8.935], [-1.932, 5.758, -8.804], [-1.909, 9.66, -8.839], [1.936, 5.766, -8.721], [1.94, 7.773, -7.516], [-5.791, 7.634, -7.495], [-5.793, 3.851, -7.492], [-1.925, 7.715, -7.484], [-1.918, 3.85, -7.478], [0.002, 7.716, -6.124], [-3.86, 3.857, -6.119], [-3.848, 7.702, -6.119], [-0.004, 0.002, -6.116], [0.003, 3.851, -6.108], [-3.854, 1.927, -4.769], [-3.854, 5.781, -4.769], [-3.854, 9.634, -4.769], [0.0, 1.927, -4.769], [0.0, 5.781, -4.769], [1.927, 5.781, -3.406], [-1.927, 1.927, -3.406], [-1.927, 5.781, -3.406], [-1.927, 9.634, -3.406], [-5.781, 5.781, -3.406], [1.927, 7.708, -2.044], [-1.927, 3.854, -2.044], [-1.927, 7.708, -2.044], [-5.781, 3.854, -2.044], [1.927, 3.854, -2.044], [-3.854, 7.708, -0.681], [0.0, 0.0, -0.681], [0.0, 3.854, -0.681], [0.0, 7.708, -0.681], [-3.854, 3.854, -0.681], [-3.854, 9.634, 0.681], [0.0, 1.927, 0.681], [0.0, 5.781, 0.681], [0.0, 9.634, 0.681], [-3.854, 5.781, 0.681], [-1.927, 5.781, 2.044], [-1.927, 9.634, 2.044], [-5.781, 5.781, 2.044], [1.927, 5.781, 2.044], [-1.927, 1.927, 2.044], [-1.927, 7.708, 3.406], [-5.781, 3.854, 3.406], [1.927, 3.854, 3.406], [1.927, 7.708, 3.406], [-1.927, 3.854, 3.406], [0.0, 3.854, 4.769], [0.0, 7.708, 4.769], [-3.854, 3.854, 4.769], [-3.854, 7.708, 4.769], [-3.854, 11.561, 4.769], [0.015, 5.775, 6.156], [-0.032, 9.641, 6.136], [-3.819, 5.777, 6.135], [-3.879, 9.637, 6.157], [0.002, 1.923, 6.117], [-5.762, 5.754, 7.433], [-1.938, 1.935, 7.436], [-1.959, 9.646, 7.504], [-1.9, 5.778, 7.513], [1.92, 5.776, 7.55], [-5.776, 7.607, 8.853], [-5.794, 3.886, 8.874], [-1.903, 7.718, 8.879], [1.906, 7.782, 8.856], [-1.918, 3.82, 8.873], [-3.858, 3.802, 10.213], [-3.819, 7.672, 10.204], [-0.004, 3.831, 10.228], [0.006, 7.863, 10.267], [-0.023, 0.141, 10.211], [-4.242, 9.71, 11.549], [0.41, 5.855, 11.63], [-3.729, 5.692, 11.756], [-0.097, 9.694, 11.846], [-0.05, 1.918, 11.834], [-1.995, 3.766, 12.938], [-5.739, 7.536, 12.542], [-1.713, 7.53, 12.982], [-5.867, 3.835, 12.942], [1.976, 7.904, 13.164], [-3.747, 9.295, 13.934], [0.089, 5.355, 14.12], [-4.135, 6.145, 14.411], [-2.201, 2.325, 15.591], [0.817, 2.455, 15.706], [2.081, 5.297, 15.564], [0.201, 7.629, 15.589], [-1.98, 5.452, 15.507], [-1.801, 9.261, 15.516], [3.729, 7.438, 15.509], [-4.416, 3.853, 15.573], [-1.761, 6.134, 17.838], [0.148, 0.319, 17.891], [-2.934, 9.126, 17.703], [-1.133, 3.209, 17.865], [2.043, 4.26, 17.84], [-3.663, 2.306, 17.81], [-4.769, 5.131, 17.782], [0.972, 7.029, 17.899], [-5.619, 3.099, 19.251], [0.023, 5.028, 19.315], [-3.665, 7.086, 19.175], [-1.806, 1.159, 19.366], [-2.849, 4.169, 20.487], [2.966, 6.022, 20.276], [1.075, 2.206, 20.044], [-0.85, 7.984, 20.364], [-5.858, 3.046, 21.656], [0.237, 4.994, 21.737], [-3.492, 7.073, 21.64], [-1.59, 1.349, 21.793], [2.461, 4.461, 22.992], [-3.758, 2.258, 22.808], [-5.116, 5.326, 22.588], [0.794, 7.172, 23.004], [-1.754, 8.049, 23.231], [0.314, 2.485, 23.046], [-3.488, 4.712, 24.256], [3.56, 6.986, 23.02]]}, "structure_relaxed_in_r2scan": {"lattice_angstrom": [[3.854, 7.707, 0.0], [-7.707, 3.854, 0.0], [1.721, 0.713, 39.324]], "species": ["Ga", "Ga", "Ga", "Ga", "Ga", "Ga", "Ga", "Ga", "Ga", "Y", "Ga", "Y", "Ga", "Y", "Y", "Y", "P", "P", "P", "P", "P", "Ga", "Ga", "Ga", "Ga", "Ga", "P", "P", "P", "P", "P", "Ga", "Ga", "Ga", "Ga", "Ga", "P", "P", "P", "P", "P", "Ga", "Ga", "Ga", "Ga", "Ga", "P", "P", "P", "P", "P", "Ga", "Ga", "Ga", "Ga", "Ga", "P", "P", "P", "P", "P", "Ga", "Ga", "Ga", "Ga", "Ga", "P", "P", "P", "P", "P", "Ga", "Ga", "Ga", "Ga", "Ga", "P", "P", "P", "P", "P", "Ga", "Ga", "Ga", "Ga", "Ga", "P", "P", "P", "P", "P", "Ga", "Ga", "Ga", "Ga", "Ga", "Ga", "Ga", "P", "P", "P", "Y", "Y", "Y", "Y", "Y", "Ga", "Ga", "Ga", "Ga", "Y", "Ga", "Ga", "Ga", "Ga", "Ga", "Ga", "Ga", "Ga", "Ga", "Ga", "Ga", "Ga", "Ga", "Ga", "Ga", "Ga", "Ga", "Ga", "Y", "Y", "Y", "Y", "Ga", "Ga", "Ga", "Ga", "Ga", "Ga", "Ga", "Ga", "Ga", "Ga", "Ga", "Ga"], "cartesian_positions_angstrom": [[-2.928, 3.85, -15.573], [-0.081, 7.039, -13.813], [-1.297, 9.298, -13.996], [-3.83, 8.629, -13.78], [2.541, 6.936, -14.059], [1.071, 4.565, -13.922], [-4.53, 6.31, -13.804], [-2.014, 5.528, -13.9], [1.316, 9.371, -13.923], [0.308, 1.773, -13.587], [-2.876, 10.733, -12.329], [-3.824, 3.817, -12.318], [-0.84, 4.091, -11.864], [-1.967, 7.64, -11.465], [-5.556, 7.667, -11.244], [1.832, 7.756, -11.292], [-0.028, 1.983, -10.483], [0.024, 5.785, -10.294], [-3.798, 5.745, -10.257], [-3.873, 9.664, -10.272], [-0.063, 9.594, -10.304], [-5.8, 5.676, -8.938], [-1.941, 2.049, -8.952], [-1.921, 5.756, -8.819], [-1.924, 9.655, -8.848], [1.911, 5.757, -8.742], [1.934, 7.767, -7.528], [-5.799, 7.629, -7.499], [-5.794, 3.846, -7.487], [-1.931, 7.713, -7.489], [-1.922, 3.854, -7.472], [0.004, 7.717, -6.145], [-3.861, 3.856, -6.13], [-3.859, 7.699, -6.138], [-0.016, 0.001, -6.134], [0.005, 3.847, -6.12], [-3.854, 1.927, -4.769], [-3.854, 5.781, -4.769], [-3.854, 9.634, -4.769], [0.0, 1.927, -4.769], [0.0, 5.781, -4.769], [1.927, 5.781, -3.406], [-1.927, 1.927, -3.406], [-1.927, 5.781, -3.406], [-1.927, 9.634, -3.406], [-5.781, 5.781, -3.406], [1.927, 7.708, -2.044], [-1.927, 3.854, -2.044], [-1.927, 7.708, -2.044], [-5.781, 3.854, -2.044], [1.927, 3.854, -2.044], [-3.854, 7.708, -0.681], [0.0, 0.0, -0.681], [0.0, 3.854, -0.681], [0.0, 7.708, -0.681], [-3.854, 3.854, -0.681], [-3.854, 9.634, 0.681], [0.0, 1.927, 0.681], [0.0, 5.781, 0.681], [0.0, 9.634, 0.681], [-3.854, 5.781, 0.681], [-1.927, 5.781, 2.044], [-1.927, 9.634, 2.044], [-5.781, 5.781, 2.044], [1.927, 5.781, 2.044], [-1.927, 1.927, 2.044], [-1.927, 7.708, 3.406], [-5.781, 3.854, 3.406], [1.927, 3.854, 3.406], [1.927, 7.708, 3.406], [-1.927, 3.854, 3.406], [0.0, 3.854, 4.769], [0.0, 7.708, 4.769], [-3.854, 3.854, 4.769], [-3.854, 7.708, 4.769], [-3.854, 11.561, 4.769], [0.002, 5.77, 6.15], [-0.032, 9.64, 6.121], [-3.84, 5.779, 6.13], [-3.884, 9.633, 6.149], [0.002, 1.924, 6.116], [-5.772, 5.751, 7.467], [-1.943, 1.924, 7.439], [-1.955, 9.637, 7.5], [-1.924, 5.78, 7.514], [1.908, 5.764, 7.552], [-5.783, 7.614, 8.875], [-5.798, 3.858, 8.869], [-1.9, 7.719, 8.875], [1.885, 7.762, 8.828], [-1.958, 3.82, 8.852], [-3.877, 3.766, 10.239], [-3.8, 7.703, 10.223], [-0.057, 3.855, 10.209], [0.012, 7.824, 10.283], [-0.057, 0.062, 10.189], [-4.318, 9.709, 11.628], [0.417, 5.848, 11.668], [-3.7, 5.668, 11.765], [-0.114, 9.669, 11.854], [-0.098, 1.852, 11.737], [-1.966, 3.754, 12.925], [-5.779, 7.416, 12.398], [-1.731, 7.539, 13.031], [-5.884, 3.818, 12.983], [1.968, 7.934, 13.25], [-3.934, 9.202, 14.062], [0.162, 5.25, 14.153], [-4.111, 6.122, 14.314], [-2.105, 2.356, 15.609], [0.913, 2.633, 15.734], [1.957, 5.721, 15.845], [0.109, 7.712, 15.61], [-1.956, 5.437, 15.492], [-1.875, 9.382, 15.505], [3.875, 7.562, 15.487], [-4.318, 3.868, 15.568], [-1.66, 6.158, 17.807], [0.232, 0.396, 17.879], [-3.028, 9.22, 17.675], [-1.1, 3.188, 17.901], [2.152, 4.231, 17.862], [-3.607, 2.352, 17.846], [-4.753, 5.175, 17.752], [0.946, 7.024, 17.94], [-5.576, 3.087, 19.236], [0.084, 4.97, 19.314], [-3.522, 7.052, 19.17], [-1.744, 1.094, 19.343], [-2.756, 4.115, 20.587], [3.053, 5.995, 20.292], [1.191, 2.216, 20.044], [-0.794, 7.976, 20.407], [-5.744, 3.088, 21.637], [0.206, 5.09, 21.756], [-3.473, 7.044, 21.616], [-1.554, 1.216, 21.758], [2.44, 4.459, 22.964], [-3.703, 2.223, 22.819], [-5.122, 5.386, 22.625], [0.718, 7.261, 23.054], [-1.846, 8.13, 23.226], [0.265, 2.489, 23.037], [-3.59, 4.65, 24.328], [3.645, 6.936, 23.0]]}}, {"contact_face": "(100)", "contact_strains_percent": [2.7, -2.5], "area_angstrom2": 89.1, "formula": "Ga111P48Y16", "electron_barrier_eV": 0.93, "hole_barrier_eV": 1.3, "interface_energy_J_per_m2": 0.32, "rough_electron_barriers_at_the_semiconductors_upper_and_lower_faces_from_the_field_in_its_middle_eV": [1.1, 0.76], "k_mesh": [4, 2, 1], "largest_force_eV_per_angstrom": 0.106, "relaxation_settled": true, "thickest_mixed_layer_angstrom": 0.0, "contact_atoms": 80, "contact_atoms_over_3.6_angstrom_from_the_semiconductors": 60, "structure_from_the_learned_potential": {"lattice_angstrom": [[7.707, 0.0, 0.0], [0.0, 11.561, 0.0], [-0.121, 1.671, 39.466]], "species": ["Ga", "Ga", "Ga", "Y", "Ga", "Y", "Ga", "Ga", "Ga", "Ga", "Ga", "Ga", "Ga", "Ga", "Y", "Ga", "Ga", "Y", "Ga", "Ga", "Y", "Y", "P", "P", "P", "P", "P", "P", "Ga", "Ga", "Ga", "Ga", "Ga", "Ga", "P", "P", "P", "P", "P", "P", "Ga", "Ga", "Ga", "Ga", "Ga", "Ga", "P", "P", "P", "P", "P", "P", "Ga", "Ga", "Ga", "Ga", "Ga", "Ga", "P", "P", "P", "P", "P", "P", "Ga", "Ga", "Ga", "Ga", "Ga", "Ga", "P", "P", "P", "P", "P", "P", "Ga", "Ga", "Ga", "Ga", "Ga", "Ga", "P", "P", "P", "P", "P", "P", "Ga", "Ga", "Ga", "Ga", "Ga", "Ga", "P", "P", "P", "P", "P", "P", "Ga", "Ga", "Ga", "Ga", "Ga", "Ga", "P", "P", "P", "P", "P", "P", "Ga", "Ga", "Ga", "Ga", "Ga", "Y", "Y", "Ga", "Ga", "Ga", "Ga", "Y", "Y", "Ga", "Ga", "Ga", "Ga", "Ga", "Ga", "Ga", "Ga", "Y", "Y", "Ga", "Ga", "Ga", "Ga", "Ga", "Ga", "Ga", "Ga", "Ga", "Ga", "Ga", "Ga", "Ga", "Ga", "Ga", "Ga", "Y", "Y", "Ga", "Ga", "Ga", "Ga", "Ga", "Ga", "Ga", "Ga", "Y", "Y", "Ga", "Ga", "Ga", "Ga", "Ga", "Ga", "Ga", "Ga", "Ga", "Ga", "Ga", "Ga"], "cartesian_positions_angstrom": [[0.591, 3.168, -15.595], [0.609, 9.053, -15.462], [3.059, 8.978, -15.34], [1.968, 6.062, -15.39], [3.026, 3.114, -15.34], [1.944, 0.323, -15.182], [7.074, 4.704, -14.057], [4.479, 4.7, -13.945], [7.038, 10.641, -13.868], [4.484, 7.607, -13.842], [4.542, 10.527, -13.746], [7.056, 7.621, -13.818], [7.131, 1.801, -13.579], [4.508, 1.694, -13.69], [1.901, 8.967, -12.46], [0.666, 6.059, -12.346], [3.168, 6.146, -12.3], [1.904, 3.207, -12.46], [0.566, -0.001, -11.695], [3.226, 11.512, -11.647], [5.818, 3.784, -11.429], [5.748, 7.724, -11.151], [3.798, 1.928, -10.468], [0.101, 1.94, -10.4], [0.02, 9.603, -10.31], [3.791, 9.578, -10.27], [3.942, 5.592, -10.152], [7.624, 5.651, -10.157], [5.793, 1.87, -8.983], [5.772, 9.773, -8.888], [1.95, 1.935, -8.884], [1.9, 9.576, -8.832], [1.927, 5.73, -8.852], [5.779, 5.817, -8.636], [5.784, 3.787, -7.494], [5.778, 7.821, -7.454], [1.93, 11.552, -7.535], [5.778, 0.059, -7.5], [1.921, 7.662, -7.493], [1.936, 3.824, -7.487], [3.821, 0.006, -6.128], [3.843, 3.845, -6.112], [3.823, 7.714, -6.109], [0.033, 0.01, -6.131], [0.022, 3.842, -6.115], [0.025, 7.711, -6.107], [3.854, 1.927, -4.769], [3.854, 5.781, -4.769], [3.854, 9.634, -4.769], [0.0, 1.927, -4.769], [0.0, 5.781, -4.769], [0.0, 9.634, -4.769], [5.781, 9.634, -3.406], [5.781, 1.927, -3.406], [5.781, 5.781, -3.406], [1.927, 9.634, -3.406], [1.927, 1.927, -3.406], [1.927, 5.781, -3.406], [5.781, 0.0, -2.044], [5.781, 3.854, -2.044], [5.781, 7.708, -2.044], [1.927, 0.0, -2.044], [1.927, 3.854, -2.044], [1.927, 7.708, -2.044], [0.0, 7.708, -0.681], [0.0, 0.0, -0.681], [0.0, 3.854, -0.681], [3.854, 7.708, -0.681], [3.854, 0.0, -0.681], [3.854, 3.854, -0.681], [0.0, 9.634, 0.681], [0.0, 1.927, 0.681], [0.0, 5.781, 0.681], [3.854, 9.634, 0.681], [3.854, 1.927, 0.681], [3.854, 5.781, 0.681], [1.927, 5.781, 2.044], [1.927, 9.634, 2.044], [1.927, 1.927, 2.044], [5.781, 5.781, 2.044], [5.781, 9.634, 2.044], [5.781, 1.927, 2.044], [1.927, 7.708, 3.406], [1.927, 0.0, 3.406], [1.927, 3.854, 3.406], [5.781, 7.708, 3.406], [5.781, 0.0, 3.406], [5.781, 3.854, 3.406], [3.854, 3.854, 4.769], [3.854, 7.708, 4.769], [3.854, 0.0, 4.769], [7.708, 3.854, 4.769], [7.708, 7.708, 4.769], [7.708, 0.0, 4.769], [3.836, 5.783, 6.151], [3.838, 9.637, 6.155], [3.846, 1.921, 6.08], [7.749, 5.793, 6.17], [7.745, 9.63, 6.182], [7.657, 1.919, 6.089], [1.9, 1.928, 7.354], [5.741, 1.876, 7.439], [5.781, 9.658, 7.48], [5.788, 5.755, 7.458], [1.952, 5.867, 7.606], [1.956, 9.585, 7.611], [1.887, 3.799, 8.725], [1.893, 0.084, 8.767], [5.728, 3.749, 8.903], [5.723, 0.044, 8.996], [5.765, 7.703, 8.893], [2.237, 7.728, 9.078], [0.122, 7.788, 10.018], [3.692, 0.679, 10.206], [0.063, 3.261, 10.141], [3.668, 3.302, 10.192], [0.048, 0.645, 10.164], [5.692, 5.684, 10.869], [5.585, 9.541, 11.092], [0.544, 10.594, 12.021], [3.126, 4.922, 12.128], [0.647, 4.97, 11.946], [3.023, 10.673, 12.1], [1.882, 7.818, 12.225], [1.788, 2.029, 12.463], [6.916, 0.71, 13.532], [6.985, 6.416, 13.573], [4.42, 9.539, 13.927], [4.409, 3.54, 13.807], [4.404, 0.779, 13.561], [4.55, 6.946, 13.14], [6.917, 3.637, 13.826], [6.956, 9.497, 13.937], [1.816, 10.691, 15.181], [1.806, 4.854, 15.138], [0.457, 2.013, 15.414], [3.028, 7.657, 15.109], [0.558, 7.81, 15.283], [2.898, 1.959, 15.306], [6.663, 5.55, 16.054], [6.65, 11.35, 16.058], [4.437, 9.315, 16.59], [4.457, 3.627, 16.492], [4.445, 6.448, 16.776], [4.445, 0.701, 16.8], [6.737, 8.533, 17.243], [6.674, 2.784, 17.321], [0.487, 10.708, 18.014], [0.509, 4.937, 18.01], [2.945, 10.63, 18.16], [2.962, 4.814, 18.16], [1.838, 7.779, 18.161], [1.806, 2.003, 18.276], [6.923, 6.594, 19.416], [6.926, 0.746, 19.523], [4.422, 6.504, 19.481], [4.424, 0.723, 19.53], [4.429, 9.388, 19.804], [4.436, 3.595, 19.856], [6.932, 9.427, 19.871], [6.941, 3.643, 19.88], [1.824, 10.668, 21.14], [1.829, 4.893, 21.097], [2.98, 7.728, 21.19], [2.971, 1.937, 21.255], [0.512, 7.802, 21.321], [0.501, 2.038, 21.394], [6.66, 5.572, 21.945], [6.69, 11.414, 22.085], [4.491, 9.449, 22.497], [4.483, 3.611, 22.572], [4.48, 6.481, 22.842], [4.484, 0.758, 22.934], [6.638, 8.364, 23.252], [6.647, 2.6, 23.389]]}, "structure_relaxed_in_r2scan": {"lattice_angstrom": [[7.707, 0.0, 0.0], [0.0, 11.561, 0.0], [-0.145, 1.595, 39.45]], "species": ["Ga", "Ga", "Ga", "Y", "Ga", "Y", "Ga", "Ga", "Ga", "Ga", "Ga", "Ga", "Ga", "Ga", "Y", "Ga", "Ga", "Y", "Ga", "Ga", "Y", "Y", "P", "P", "P", "P", "P", "P", "Ga", "Ga", "Ga", "Ga", "Ga", "Ga", "P", "P", "P", "P", "P", "P", "Ga", "Ga", "Ga", "Ga", "Ga", "Ga", "P", "P", "P", "P", "P", "P", "Ga", "Ga", "Ga", "Ga", "Ga", "Ga", "P", "P", "P", "P", "P", "P", "Ga", "Ga", "Ga", "Ga", "Ga", "Ga", "P", "P", "P", "P", "P", "P", "Ga", "Ga", "Ga", "Ga", "Ga", "Ga", "P", "P", "P", "P", "P", "P", "Ga", "Ga", "Ga", "Ga", "Ga", "Ga", "P", "P", "P", "P", "P", "P", "Ga", "Ga", "Ga", "Ga", "Ga", "Ga", "P", "P", "P", "P", "P", "P", "Ga", "Ga", "Ga", "Ga", "Ga", "Y", "Y", "Ga", "Ga", "Ga", "Ga", "Y", "Y", "Ga", "Ga", "Ga", "Ga", "Ga", "Ga", "Ga", "Ga", "Y", "Y", "Ga", "Ga", "Ga", "Ga", "Ga", "Ga", "Ga", "Ga", "Ga", "Ga", "Ga", "Ga", "Ga", "Ga", "Ga", "Ga", "Y", "Y", "Ga", "Ga", "Ga", "Ga", "Ga", "Ga", "Ga", "Ga", "Y", "Y", "Ga", "Ga", "Ga", "Ga", "Ga", "Ga", "Ga", "Ga", "Ga", "Ga", "Ga", "Ga"], "cartesian_positions_angstrom": [[0.608, 3.225, -15.637], [0.613, 9.088, -15.44], [3.074, 8.987, -15.356], [1.916, 6.087, -15.371], [3.031, 3.174, -15.435], [1.928, 0.356, -15.114], [7.054, 4.713, -14.102], [4.478, 4.684, -13.979], [7.029, 10.655, -13.852], [4.517, 7.598, -13.889], [4.523, 10.542, -13.726], [7.093, 7.611, -13.809], [7.146, 1.872, -13.666], [4.502, 1.746, -13.853], [1.928, 8.935, -12.419], [0.671, 5.971, -12.392], [3.195, 6.137, -12.367], [1.969, 3.157, -12.436], [0.553, 0.02, -11.725], [3.268, 11.531, -11.68], [5.828, 3.714, -11.491], [5.755, 7.72, -11.169], [3.805, 1.912, -10.404], [0.093, 1.937, -10.364], [0.028, 9.617, -10.288], [3.783, 9.586, -10.241], [3.928, 5.561, -10.194], [7.608, 5.638, -10.188], [5.796, 1.855, -8.962], [5.769, 9.775, -8.89], [1.95, 1.933, -8.885], [1.897, 9.569, -8.827], [1.917, 5.73, -8.887], [5.761, 5.809, -8.688], [5.784, 3.798, -7.504], [5.77, 7.81, -7.475], [1.927, 11.548, -7.52], [5.781, 0.048, -7.483], [1.915, 7.65, -7.49], [1.933, 3.832, -7.488], [3.823, 0.003, -6.137], [3.852, 3.845, -6.131], [3.832, 7.712, -6.127], [0.031, 0.006, -6.137], [0.009, 3.843, -6.132], [0.004, 7.708, -6.126], [3.854, 1.927, -4.769], [3.854, 5.781, -4.769], [3.854, 9.634, -4.769], [0.0, 1.927, -4.769], [0.0, 5.781, -4.769], [0.0, 9.634, -4.769], [5.781, 9.634, -3.406], [5.781, 1.927, -3.406], [5.781, 5.781, -3.406], [1.927, 9.634, -3.406], [1.927, 1.927, -3.406], [1.927, 5.781, -3.406], [5.781, 0.0, -2.044], [5.781, 3.854, -2.044], [5.781, 7.708, -2.044], [1.927, 0.0, -2.044], [1.927, 3.854, -2.044], [1.927, 7.708, -2.044], [0.0, 7.708, -0.681], [0.0, 0.0, -0.681], [0.0, 3.854, -0.681], [3.854, 7.708, -0.681], [3.854, 0.0, -0.681], [3.854, 3.854, -0.681], [0.0, 9.634, 0.681], [0.0, 1.927, 0.681], [0.0, 5.781, 0.681], [3.854, 9.634, 0.681], [3.854, 1.927, 0.681], [3.854, 5.781, 0.681], [1.927, 5.781, 2.044], [1.927, 9.634, 2.044], [1.927, 1.927, 2.044], [5.781, 5.781, 2.044], [5.781, 9.634, 2.044], [5.781, 1.927, 2.044], [1.927, 7.708, 3.406], [1.927, 0.0, 3.406], [1.927, 3.854, 3.406], [5.781, 7.708, 3.406], [5.781, 0.0, 3.406], [5.781, 3.854, 3.406], [3.854, 3.854, 4.769], [3.854, 7.708, 4.769], [3.854, 0.0, 4.769], [7.708, 3.854, 4.769], [7.708, 7.708, 4.769], [7.708, 0.0, 4.769], [3.829, 5.777, 6.136], [3.838, 9.638, 6.145], [3.852, 1.924, 6.079], [7.742, 5.788, 6.16], [7.737, 9.633, 6.172], [7.655, 1.922, 6.088], [1.901, 1.93, 7.361], [5.742, 1.882, 7.463], [5.776, 9.648, 7.494], [5.775, 5.749, 7.456], [1.949, 5.873, 7.604], [1.952, 9.584, 7.606], [1.892, 3.809, 8.719], [1.895, 0.078, 8.754], [5.736, 3.762, 8.919], [5.728, 0.041, 8.993], [5.734, 7.679, 8.863], [2.206, 7.734, 9.054], [0.099, 7.703, 10.037], [3.682, 0.671, 10.208], [0.085, 3.266, 10.161], [3.66, 3.312, 10.206], [0.064, 0.623, 10.169], [5.722, 5.72, 10.89], [5.6, 9.499, 11.067], [0.538, 10.674, 12.102], [3.15, 4.898, 12.183], [0.671, 4.929, 12.013], [3.033, 10.732, 12.148], [1.83, 7.835, 12.23], [1.801, 2.023, 12.547], [6.941, 0.719, 13.653], [6.976, 6.378, 13.607], [4.422, 9.539, 13.884], [4.433, 3.457, 13.759], [4.426, 0.804, 13.614], [4.549, 6.982, 13.141], [6.94, 3.636, 13.882], [6.954, 9.49, 13.919], [1.811, 10.696, 15.189], [1.844, 4.864, 15.146], [0.496, 2.045, 15.466], [3.042, 7.681, 15.119], [0.562, 7.81, 15.259], [2.94, 1.956, 15.385], [6.681, 5.545, 16.066], [6.649, 11.383, 16.108], [4.472, 9.417, 16.521], [4.532, 3.715, 16.417], [4.474, 6.504, 16.816], [4.476, 0.766, 16.918], [6.742, 8.536, 17.224], [6.679, 2.776, 17.35], [0.492, 10.696, 18.037], [0.52, 4.93, 18.02], [2.949, 10.622, 18.159], [2.98, 4.792, 18.143], [1.846, 7.772, 18.167], [1.8, 1.99, 18.344], [6.922, 6.594, 19.401], [6.91, 0.729, 19.544], [4.415, 6.479, 19.5], [4.401, 0.68, 19.611], [4.411, 9.326, 19.741], [4.418, 3.492, 19.768], [6.912, 9.413, 19.854], [6.934, 3.629, 19.874], [1.804, 10.65, 21.124], [1.815, 4.905, 21.054], [2.962, 7.73, 21.182], [2.966, 1.915, 21.308], [0.493, 7.802, 21.303], [0.506, 2.013, 21.382], [6.652, 5.576, 21.889], [6.661, 11.411, 22.096], [4.506, 9.542, 22.388], [4.514, 3.689, 22.459], [4.471, 6.526, 22.83], [4.505, 0.826, 23.014], [6.571, 8.338, 23.22], [6.648, 2.637, 23.326]]}}], "notes_on_the_results": {"notes": ["the search could add or remove atoms at the chemical potentials given, as if from a reservoir, and the interface energy includes what that gained; had the two crystals been their only source, with pure elements left over, the same cells would give 1.16 J/m², or less if those elements reacted in turn"]}, "run_times": ["structure search with the learned potential PET-MAD, 2 runs (145 to 175 atoms): 678 to 875 s each on 16 vCPUs (AMD EPYC).", "r²SCAN relaxation in our DFT code, 2 runs (145 to 175 atoms): 148 to 190 s each on 16 vCPUs (AMD EPYC).", "r²SCAN single point in our DFT code (145 atoms): 830 s on 16 vCPUs (AMD EPYC).", "r²SCAN single point in our DFT code (175 atoms): 181 s on 16 vCPUs (AMD EPYC)."]}